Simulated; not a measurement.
{"material": "amorphous SiO₂/largely crystalline HfO₂ with an oxide layer of 75% Sr and 25% Tc", "family": "dipole layers between amorphous silica and largely crystalline hafnia", "design": {"dopant": "Tc", "codopant": "Sr", "share": 75}, "added_cations_1e14_per_cm2": {"Sr": 5.44, "Tc": 1.81}, "method": "Learned potentials made this structure. NEP89 quenched the two films, and PET-MAD relaxed them, and then, with every mass set to 25 u, melted the middle of the stack at 5000 K, held it at 3200 K for 4.5 ps, cooled it to 1400 K in 9 ps and then to 100 K, and relaxed it. r²SCAN at 500 eV (PAW, Γ point, dipole correction) then relaxed it for up to 12 steps, towards 0.12 eV/Å. Atoms tagged 0 stayed where the potentials put them, and those tagged 2 moved as one body. The undoped stacks' and crystalline oxides' values were calculated beforehand in the DFT code, with the same PAW files. A threshold shift is the vacuum step of a blank, which is the same stack with a layer of HfO₂, less this stack's. In trials with Tc alone, no chain of bonds joined the silica to the hafnia in 8 of 11 cells. The shift of such a cell is that of two separate faces with the oxide between them, and not of a bonded gate stack.", "check_against_measurements": "This method missed its check: for six elements, differences between mean shifts were 0.32 V off, where 0.25 was allowed and predicting no change gives 0.44. That supports a large change's direction, and not its size. The other quantities are unchecked. Measured with Sr alone, in other stacks: the most negative of five caps of unknown dose (Kirsch et al., Applied Physics Letters, 2008), whose shifts were 0.25 to 0.6 V in size (Sivasubramani et al., VLSI Symposium 2007). No measured shift was compared for Tc.", "limits": "There is no silicon channel, gate metal or fixed charge, and the layer was put at the interface by hand. The potentials have no explicit long-range electrostatics. PET-MAD's energies favour large dipoles more than r²SCAN's do, so it probably exaggerates differences between layers. The slab's free faces can set its gap. The melt's height is fixed by an assumed volume for each oxide, which the added thickness mostly repeats.", "note": "This is one small glass. Its step scatters from glass to glass by 0.6 to 1.2 V, depending on the layer, so only the mean of many is a prediction. A state's shares are as the DFT code divides it among the atoms, and another division would give other shares.", "zero_of_the_shifts": "The blank only adds HfO₂ to HfO₂, which should shift nothing, yet its vacuum step lies 0.26 ± 0.05 V from that of the stack with no layer, for an unknown cause. So the zero of these shifts is unsure by about that much, and those from the blank were mostly more negative than the measured ones.", "threshold_shift_of_all_cells_V": {"mean": -0.883, "standard_error": 0.09, "cells": 110, "mean_from_the_stack_with_no_layer": -0.602}, "r2SCAN": {"vacuum_step_hafnia_less_silica_eV": -0.284, "slab_gap_eV": 1.939, "highest_filled_state_shares": {"O": 0.95, "Si": 0.0, "Hf": 0.05, "Sr": 0.0, "Tc": 0.0}, "lowest_empty_state_shares": {"O": 0.5, "Si": 0.0, "Hf": 0.0, "Sr": 0.01, "Tc": 0.48}, "threshold_shift_V": -1.361, "largest_force_left_eV_per_angstrom": 0.066, "dopants": {"Sr": {"effective_coordination_number": 4.54, "oxygen_bond_angstrom": 2.488, "share_of_its_oxygens_on_Si": 0.46, "share_of_its_oxygens_on_Hf": 0.46}, "Tc": {"effective_coordination_number": 4.35, "oxygen_bond_angstrom": 1.755, "share_of_its_oxygens_on_Si": 0.0, "share_of_its_oxygens_on_Hf": 0.33}}, "Si_O_Si_bridges": 44, "oxygens_on_one_Si": 8, "O_O_bonds": 0}, "structure_from_the_learned_potentials": {"cell_angstrom": [10.5, 10.5, 30.0], "elements": "O Si Si O O Si Si O O Si O O Si O O O O O Si O O O O O O O O O Si O O Si O O O Si Si O O O Si O O O Si O O Si O O Si Si Si O Si O O O O Si O O Si Si Si O Si Si O O O O O O Hf O Hf Hf O O O O Hf Hf O Hf O O O O O O Hf Hf O O Hf Hf O O Hf O O Hf Hf O O O O Hf Hf O O Hf O O Hf O O O O O Hf O O Hf O Hf O Hf O O O O Hf O O O Hf O O O O Hf O O O Sr Sr O O O O O O O Sr Tc Sr O Sr Sr Tc O O", "tags": "011101000001011010001111010101010000000011110111101000111001010111011001112211222121221112221211221122122221111211211122121212111222221211221121111111111111111111111", "positions_angstrom": [[0.079, 10.281, 7.695], [7.122, 3.917, 11.415], [7.547, 6.768, 13.04], [1.083, 3.667, 9.861], [1.404, 2.57, 7.491], [5.842, 3.72, 8.81], [5.028, 10.358, 7.059], [2.867, 2.865, 5.381], [10.083, 4.404, 7.715], [9.795, 4.608, 6.103], [2.537, 8.238, 8.463], [7.015, 4.247, 9.824], [1.362, 2.436, 5.87], [8.215, 8.046, 12.174], [4.819, 0.656, 11.138], [9.0, 10.304, 5.536], [4.967, 8.521, 10.753], [5.268, 10.115, 8.638], [1.043, 3.939, 8.291], [8.203, 4.44, 5.752], [9.969, 9.172, 9.599], [7.956, 0.026, 17.165], [0.407, 2.205, 11.911], [1.231, 7.471, 10.528], [4.459, 1.349, 6.756], [8.681, 6.509, 14.191], [0.972, 0.906, 5.479], [4.049, 8.774, 13.978], [0.024, 10.211, 6.058], [1.585, 4.678, 12.234], [4.045, 9.175, 6.526], [4.614, 2.25, 11.011], [6.815, 3.069, 7.535], [0.403, 8.743, 5.536], [2.076, 5.134, 7.896], [9.358, 0.05, 8.747], [3.682, 5.298, 8.118], [0.218, 3.483, 5.343], [10.279, 6.094, 5.654], [7.656, 1.917, 5.416], [5.614, 8.794, 14.066], [9.482, 6.708, 16.832], [7.428, 5.366, 12.185], [6.603, 9.807, 13.209], [0.621, 7.326, 6.276], [0.516, 7.478, 14.789], [5.699, 3.205, 11.862], [5.476, 9.918, 10.253], [7.133, 10.015, 10.579], [2.228, 7.192, 6.066], [7.475, 9.125, 16.534], [4.264, 2.882, 6.227], [7.805, 0.562, 6.281], [8.265, 0.832, 7.826], [9.438, 1.66, 11.427], [5.046, 2.487, 9.456], [4.621, 5.089, 9.435], [6.435, 10.212, 6.277], [4.238, 3.925, 7.484], [9.525, 7.391, 15.386], [4.31, 6.599, 7.365], [3.073, 2.656, 11.324], [3.308, 7.849, 7.075], [1.562, 3.321, 11.405], [0.852, 8.188, 9.14], [9.53, 1.201, 9.892], [7.058, 3.302, 5.964], [7.735, 9.662, 12.047], [6.13, 7.243, 13.633], [5.545, 3.432, 5.348], [0.199, 7.421, 7.861], [8.925, 0.32, 12.333], [9.672, 7.141, 20.888], [1.683, 7.253, 20.673], [4.187, 3.715, 23.131], [0.306, 3.718, 24.606], [8.616, 7.036, 18.971], [3.116, 7.253, 19.15], [5.603, 5.47, 22.649], [3.073, 5.465, 22.843], [2.747, 0.214, 24.654], [4.561, 5.457, 18.987], [6.851, 1.964, 24.232], [0.64, 5.45, 20.566], [8.324, 5.466, 22.844], [6.852, 8.964, 24.232], [2.983, 2.081, 14.736], [4.483, 8.949, 18.984], [8.876, 3.538, 14.36], [7.996, 7.214, 24.656], [5.556, 3.718, 24.604], [5.6, 1.968, 22.646], [3.201, 3.656, 19.338], [1.602, 8.963, 24.233], [4.446, 0.202, 20.992], [9.698, 3.696, 20.997], [1.602, 5.464, 24.234], [4.189, 7.216, 23.133], [2.999, 3.382, 17.161], [9.862, 5.328, 18.984], [1.602, 1.964, 24.232], [0.306, 0.218, 24.605], [7.282, 5.391, 18.844], [9.439, 3.715, 23.132], [9.438, 7.217, 23.132], [0.305, 7.22, 24.608], [0.351, 1.969, 22.648], [9.678, 0.252, 20.957], [0.708, 2.852, 16.155], [5.701, 8.906, 20.566], [5.888, 5.506, 20.486], [3.074, 8.964, 22.844], [8.421, 3.704, 17.06], [8.442, 3.708, 19.345], [7.997, 0.214, 24.654], [1.92, 9.014, 18.856], [8.521, 0.383, 19.161], [4.485, 3.744, 20.985], [2.747, 7.212, 24.656], [3.073, 1.967, 22.843], [6.991, 3.771, 20.796], [8.324, 8.966, 22.844], [3.162, 0.232, 19.275], [2.748, 3.714, 24.657], [9.493, 8.981, 19.03], [9.438, 0.216, 23.131], [6.994, 7.364, 20.335], [5.864, 1.966, 20.51], [2.025, 5.39, 19.018], [4.187, 0.216, 23.131], [5.555, 0.219, 24.604], [0.353, 5.47, 22.649], [8.324, 1.966, 22.842], [5.555, 7.218, 24.607], [0.52, 8.964, 20.457], [0.352, 8.968, 22.648], [3.268, 0.663, 17.146], [3.125, 7.013, 17.148], [6.852, 5.464, 24.233], [5.602, 8.968, 22.649], [4.454, 7.185, 20.981], [7.27, 2.058, 19.018], [7.998, 3.714, 24.656], [0.611, 1.947, 20.544], [1.75, 3.687, 20.83], [8.714, 8.836, 15.437], [6.947, 0.003, 20.371], [5.487, 6.383, 16.93], [9.514, 0.939, 15.275], [7.26, 7.992, 17.648], [4.487, 1.97, 19.117], [1.977, 1.953, 19.039], [6.096, 9.012, 15.639], [6.945, 2.008, 15.446], [6.44, 4.776, 15.294], [8.353, 2.873, 11.64], [2.508, 8.941, 15.871], [7.634, 3.555, 15.534], [3.597, 6.861, 11.204], [9.768, 1.993, 18.988], [0.171, 6.536, 12.455], [1.076, 5.264, 16.833], [2.268, 1.934, 16.247], [1.706, 0.165, 20.757], [1.135, 0.442, 15.969]]}, "structure_after_r2SCAN": {"cell_angstrom": [10.5, 10.5, 30.0], "elements": "O Si Si O O Si Si O O Si O O Si O O O O O Si O O O O O O O O O Si O O Si O O O Si Si O O O Si O O O Si O O Si O O Si Si Si O Si O O O O Si O O Si Si Si O Si Si O O O O O O Hf O Hf Hf O O O O Hf Hf O Hf O O O O O O Hf Hf O O Hf Hf O O Hf O O Hf Hf O O O O Hf Hf O O Hf O O Hf O O O O O Hf O O Hf O Hf O Hf O O O O Hf O O O Hf O O O O Hf O O O Sr Sr O O O O O O O Sr Tc Sr O Sr Sr Tc O O", "tags": "011101000001011010001111010101010000000011110111101000111001010111011001112211222121221112221211221122122221111211211122121212111222221211221121111111111111111111111", "positions_angstrom": [[0.079, 10.281, 7.695], [7.144, 3.808, 11.302], [7.544, 6.657, 12.818], [1.095, 3.662, 9.862], [1.404, 2.57, 7.491], [5.792, 3.704, 8.784], [5.028, 10.358, 7.059], [2.867, 2.865, 5.381], [10.083, 4.404, 7.715], [9.795, 4.608, 6.103], [2.537, 8.238, 8.463], [7.016, 4.175, 9.742], [1.362, 2.436, 5.87], [8.255, 7.945, 12.011], [4.898, 0.58, 11.114], [9.0, 10.304, 5.536], [5.085, 8.44, 10.688], [5.268, 10.115, 8.638], [1.043, 3.939, 8.291], [8.203, 4.44, 5.752], [9.974, 9.162, 9.588], [7.764, -0.275, 16.836], [0.436, 2.155, 11.893], [1.232, 7.441, 10.508], [4.459, 1.349, 6.756], [8.61, 6.297, 13.987], [0.972, 0.906, 5.479], [3.991, 8.543, 13.549], [0.024, 10.211, 6.058], [1.675, 4.584, 12.23], [4.045, 9.175, 6.526], [4.642, 2.162, 10.968], [6.815, 3.069, 7.535], [0.403, 8.743, 5.536], [2.076, 5.134, 7.896], [9.358, 0.05, 8.747], [3.682, 5.298, 8.118], [0.218, 3.483, 5.343], [10.279, 6.094, 5.654], [7.656, 1.917, 5.416], [5.557, 8.626, 13.743], [9.502, 6.467, 16.531], [7.499, 5.265, 11.98], [6.595, 9.663, 12.996], [0.621, 7.326, 6.276], [0.469, 7.247, 14.451], [5.735, 3.116, 11.805], [5.548, 9.858, 10.213], [7.222, 9.96, 10.439], [2.228, 7.192, 6.066], [7.357, 8.824, 16.183], [4.264, 2.882, 6.227], [7.805, 0.562, 6.281], [8.265, 0.832, 7.826], [9.485, 1.592, 11.394], [5.03, 2.436, 9.412], [4.648, 5.05, 9.408], [6.435, 10.212, 6.277], [4.238, 3.925, 7.484], [9.503, 7.184, 15.106], [4.31, 6.599, 7.365], [3.091, 2.53, 11.264], [3.308, 7.849, 7.075], [1.614, 3.239, 11.388], [0.862, 8.182, 9.136], [9.62, 1.2, 9.848], [7.058, 3.302, 5.964], [7.801, 9.563, 11.91], [6.084, 7.086, 13.316], [5.545, 3.432, 5.348], [0.199, 7.421, 7.861], [8.955, 0.233, 12.249], [9.512, 6.718, 20.428], [1.515, 6.848, 20.216], [4.018, 3.292, 22.681], [0.136, 3.295, 24.156], [8.495, 6.632, 18.546], [2.96, 6.841, 18.725], [5.433, 5.047, 22.198], [2.904, 5.042, 22.393], [2.578, -0.209, 24.204], [4.408, 5.048, 18.551], [6.682, 1.541, 23.782], [0.475, 5.026, 20.112], [8.155, 5.043, 22.394], [6.682, 8.541, 23.782], [3.007, 1.758, 14.307], [4.343, 8.533, 18.51], [8.741, 3.319, 14.045], [7.827, 6.791, 24.205], [5.387, 3.295, 24.153], [5.431, 1.545, 22.196], [3.059, 3.252, 18.894], [1.433, 8.54, 23.783], [4.269, -0.221, 20.536], [9.544, 3.267, 20.544], [1.432, 5.041, 23.784], [4.019, 6.793, 22.683], [2.985, 3.016, 16.726], [9.7, 4.887, 18.536], [1.432, 1.542, 23.782], [0.137, -0.205, 24.155], [7.131, 5.003, 18.395], [9.27, 3.292, 22.682], [9.269, 6.794, 22.682], [0.136, 6.797, 24.158], [0.182, 1.546, 22.198], [9.535, -0.143, 20.533], [0.7, 2.548, 15.7], [5.531, 8.498, 20.125], [5.737, 5.11, 20.049], [2.905, 8.541, 22.394], [8.13, 3.182, 16.655], [8.269, 3.308, 18.917], [7.828, -0.209, 24.204], [1.775, 8.616, 18.386], [8.351, -0.022, 18.818], [4.33, 3.33, 20.535], [2.577, 6.789, 24.206], [2.904, 1.544, 22.392], [6.832, 3.391, 20.367], [8.154, 8.543, 22.393], [3.021, -0.164, 18.831], [2.578, 3.291, 24.207], [9.348, 8.604, 18.614], [9.268, -0.207, 22.68], [6.824, 6.97, 19.88], [5.694, 1.567, 20.091], [1.871, 4.988, 18.57], [4.018, -0.207, 22.681], [5.386, -0.204, 24.154], [0.183, 5.047, 22.199], [8.155, 1.543, 22.392], [5.386, 6.796, 24.157], [0.379, 8.566, 20.012], [0.183, 8.546, 22.198], [3.225, 0.305, 16.697], [3.002, 6.605, 16.707], [6.683, 5.041, 23.783], [5.433, 8.545, 22.199], [4.279, 6.778, 20.522], [7.114, 1.645, 18.652], [7.828, 3.291, 24.206], [0.457, 1.547, 20.082], [1.597, 3.271, 20.369], [8.645, 8.598, 15.137], [6.775, -0.411, 19.994], [5.371, 6.045, 16.568], [9.472, 0.804, 15.293], [7.159, 7.619, 17.218], [4.334, 1.561, 18.684], [1.821, 1.548, 18.552], [5.952, 8.778, 15.327], [6.706, 1.696, 14.821], [6.258, 4.49, 14.879], [8.366, 2.77, 11.514], [2.44, 8.629, 15.553], [7.397, 3.215, 15.09], [3.565, 7.026, 11.49], [9.613, 1.567, 18.512], [0.044, 6.26, 12.176], [1.06, 4.934, 16.336], [2.254, 1.589, 15.795], [1.552, -0.234, 20.294], [1.122, 0.123, 15.442]]}, "run_times": ["melt and quench of 2 cells with the learned potential PET-MAD, 64 runs (165 atoms): 2,570 to 5,866 s each on 4 vCPUs (AMD EPYC, Intel Xeon).", "r²SCAN relaxation, 127 runs (165 atoms): 171 to 1,228 s each on 16 vCPUs (AMD EPYC, Intel Xeon).", "HSE06 single point, 4 runs (165 atoms): 699 to 2,235 s each on 16 vCPUs (AMD EPYC, Intel Xeon)."]}